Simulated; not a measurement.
{"formula": "LaScZn", "space_group": "P4/nmm", "property": "optical response and colour of a metal", "method": {"name": "r²SCAN", "program": "dft", "known_error": "In our tests on 21 metals, its reflectance near 633 nm missed the measured one by 4 percentage points in the median, but by 19 to 28 in copper, TiN and AuAl₂, and in an earlier test by 38 in VN."}, "notes": ["The spectrum is that of independent particles, without local fields or spin–orbit coupling. The free electrons' damping isn't calculated, but taken as 0.1 eV. The transitions between bands are smeared by 0.1 eV, and their lifetimes, which would smooth peaks and dips, are left out.", "A reflectance is a flat surface's at normal incidence, and the colour is that of its mirror reflection in daylight. They and ε are means over polarisations. The film is free-standing and has that mean ε, and the sunlight is AM1.5G. The sphere is far smaller than the wavelength, and a value for a range is a mean over photon energy.", "r²SCAN misplaces the f levels of La, so the transitions from or to them are unreliable.", "The lowest plasmon is taken as the first energy at which ε₁ rises through zero with an ε₂ under 2, or under 5 if that zero is sharp. The strongest peak of energy loss can lie far higher."], "structure": {"origin_choice": 2, "cell": {"a": 4.704, "c": 7.107}, "sites": [["La", "2c", 0.25, 0.25, 0.3754], ["Sc", "2a", 0.75, 0.25, 0], ["Zn", "2c", 0.25, 0.25, 0.7903]], "relaxed_in": "r²SCAN", "starting_structure": "a calculated one from the Alexandria database"}, "values": {"unscreened_plasma_energy_of_free_electrons_eV": 2.58, "least_unscreened_plasma_energy_over_polarisations_eV": 2.49, "polarisation_of_plasmon_and_onset": "none, as they are those of the mean ε", "lowest_plasmon_eV": 5.95, "interband_onset_eV": null, "reflectance_percent": {"450 nm": 59, "550 nm": 59, "633 nm": 58, "650 nm": 58}, "permittivity_at_633_nm": {"ε1": -3.1, "ε2": 22}, "interband_ε2": {"0.5 eV": 42, "0.75 eV": 39, "1 eV": 37, "1.25 eV": 31, "1.5 eV": 26, "2 eV": 21, "3 eV": 9.6, "5 eV": 4.8}, "plasmonic_quality_−ε1/ε2_at_633_nm": 0.14, "colour_CIELAB": {"L*": 81, "a*": -2, "b*": 0, "C*": 2}, "sunlight_absorbed_by_an_opaque_piece_percent": 41, "daylight_through_a_10_nm_film_percent": 22, "width_of_hyperbolic_range_eV": 0.0, "absorption_of_a_small_sphere_in_water_um2_per_um3": {"400 to 700 nm": 19, "700 to 1350 nm": 4.7}, "mean_interband_ε2_from_800_to_2500_nm": 36}, "ground_state": {"method": "r²SCAN", "program": "dft", "energy_above_hull_meV_per_atom": 29, "magnetic_order": "none"}, "notes_on_the_results": {"notes": ["The free electrons' plasma energy is 2.58 eV (2.5 across c and 2.7 along c). The mean ε₁ first rises through zero at 0.40 eV, but with an ε₂ of 49 that is too damped to count as a plasmon. The lowest zero that is sharp, or has little loss, is the plasmon at 5.95 eV. By axis, the lowest plasmons are: 5.98 eV (a zero at 0.40 eV is too damped) across c and 5.88 eV (a zero at 0.39 eV is too damped) along c.", "Up to 8 eV, the mean ε₂ of the transitions between bands has a local peak of 4.6 at 6.6 eV. It is already over 1 at 0.3 eV, the lowest energy that is looked at, so no onset is given. A clear window, in which it stays under 1 just above the plasmon, is looked for only where the plasmon lies under 5 eV.", "At 633 nm, depending on the polarisation, it reflects 57% across c and 60% along c, a contrast of 3 points.", "The absorption of a small sphere of it in water has no strong, clear peak between 0.5 and 5 eV, but rises to 123 μm² per μm³ by 5 eV. The sphere's plasmon needs ε₁ near −3.5 and a small ε₂.", "From 1.06 eV to 1.80 eV, ε₁ is negative for one polarisation and positive for another, and that is the widest of several such stretches. But to count as hyperbolic it has to be larger in size than ε₂ in both, and no such range is 0.05 eV wide. Within that stretch it comes nearest at 1.32 eV, where ε is 7.4 + 27i across c and −10 + 36i along c."]}, "run_times": {"this_property": ["r²SCAN single point with independent-particle optics (6 atoms, 384 k-points, 192-point k-mesh for the optics, 113 bands, k·p interpolation between the k-points): 52 s on 4 vCPUs (AMD EPYC)."]}}